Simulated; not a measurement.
{"formula": "Zr4IrGa", "space_group": "I422", "property": "optical response and colour of a metal", "method": {"name": "r²SCAN", "program": "dft", "known_error": "In our tests on 21 metals, its reflectance near 633 nm missed the measured one by 4 percentage points in the median, but by 19 to 28 in copper, TiN and AuAl₂, and in an earlier test by 38 in VN."}, "notes": ["The spectrum is that of independent particles, without local fields or spin–orbit coupling. The free electrons' damping isn't calculated, but taken as 0.1 eV. The transitions between bands are smeared by 0.1 eV, and their lifetimes, which would smooth peaks and dips, are left out.", "A reflectance is a flat surface's at normal incidence, and the colour is that of its mirror reflection in daylight. They and ε are means over polarisations. The film is free-standing and has that mean ε, and the sunlight is AM1.5G. The sphere is far smaller than the wavelength, and a value for a range is a mean over photon energy.", "The lowest plasmon is taken as the first energy at which ε₁ rises through zero with an ε₂ under 2, or under 5 if that zero is sharp. The strongest peak of energy loss can lie far higher. Over 8 eV ε₁ often grazes zero, so the plasmon can be many eV wide, and another zero could have counted. Its energy hasn't been tested against measurement."], "caution": "The crystal's structure or ground state is in some doubt; see the notes after the results.", "structure": {"cell": {"a": 6.669, "c": 5.409}, "sites": [["Zr", "8j", 0.1602, 0.6602, 0.25], ["Ir", "2a", 0, 0, 0], ["Ga", "2b", 0, 0, 0.5]], "relaxed_in": "r²SCAN", "starting_structure": "a calculated one from the Alexandria database"}, "values": {"unscreened_plasma_energy_of_free_electrons_eV": 2.94, "least_unscreened_plasma_energy_over_polarisations_eV": 1.82, "polarisation_of_plasmon_and_onset": "along c", "lowest_plasmon_eV": 16.83, "interband_onset_eV": null, "reflectance_percent": {"450 nm": 54, "550 nm": 55, "633 nm": 59, "650 nm": 60}, "permittivity_at_633_nm": {"ε1": -5.8, "ε2": 19}, "interband_ε2": {"0.5 eV": 133, "0.75 eV": 85, "1 eV": 57, "1.25 eV": 40, "1.5 eV": 26, "2 eV": 18, "3 eV": 14, "5 eV": 9.7}, "plasmonic_quality_−ε1/ε2_at_633_nm": 0.31, "colour_CIELAB": {"L*": 79, "a*": 1, "b*": 2, "C*": 2}, "sunlight_absorbed_by_an_opaque_piece_percent": 36, "daylight_through_a_10_nm_film_percent": 25, "width_of_hyperbolic_range_eV": 0.0, "absorption_of_a_small_sphere_in_water_um2_per_um3": {"400 to 700 nm": 16, "700 to 1350 nm": 4.2}, "mean_interband_ε2_from_800_to_2500_nm": 63}, "ground_state": {"method": "r²SCAN", "program": "dft", "energy_above_hull_meV_per_atom": 53, "magnetic_order": "none"}, "notes_on_the_results": {"notes": ["The free electrons' plasma energy is 2.94 eV (1.8 across c and 4.4 along c). The plasmon is given for light polarised along c, where the crystal conducts best. That polarisation's ε₁ first rises through zero at 4.78 eV, but with an ε₂ of 10 that is too damped to count as a plasmon. The lowest zero that is sharp, or has little loss, is the plasmon at 16.83 eV.", "Up to 8 eV, the mean ε₂ of the transitions between bands has a local peak of 6.5 at 7.6 eV. For light polarised along c, the ε₂ of the transitions between bands is already over 1 at 0.3 eV, the lowest energy that is looked at, so no onset is given. A clear window, in which it stays under 1 just above the plasmon, is looked for only where the plasmon lies under 5 eV.", "At 633 nm, depending on the polarisation, it reflects 56% across c and 65% along c, a contrast of 8 points by the unrounded values.", "The absorption of a small sphere of it in water has no strong, clear peak between 0.5 and 5 eV, but rises to 54 μm² per μm³ by 5 eV. The sphere's plasmon needs ε₁ near −3.5 and a small ε₂.", "From 6.85 eV to 7.21 eV, ε₁ is negative for one polarisation and positive for another, and that is the widest of several such stretches. But to count as hyperbolic it has to be larger in size than ε₂ in both, and no such range is 0.05 eV wide. Within that stretch it comes nearest at 7.00 eV, where ε is 0.42 + 6.1i across c and −1.8 + 4.4i along c.", "The remaining notes are on the crystal's structure and ground state.", "Another structure of this formula, one from Alexandria in space group P4/mcc, lies 11 meV per atom below the crystal."]}, "run_times": {"this_property": ["r²SCAN single point with independent-particle optics (6 atoms, 8×8×8 k-mesh, 101 bands, k·p interpolation between the k-points): 1.7 min on 4 vCPUs (Intel Xeon)."]}}